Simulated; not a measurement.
{"material": "amorphous Y₀.₉Ge₀.₁O₁.₅₅ on SiGe₃", "family": "amorphous insulators on silicon, germanium and other cubic channels", "design": {"channel": "SiGe3", "host": "Y", "guest": "Ge", "share": 0.1, "nitrogen": 0}, "what": "one cell of amorphous Y₀.₉Ge₀.₁O₁.₅₅", "formula": "Y36Ge4O62", "method": "Quenched from the melt with the learned potential PET-MAD, which also gave the vibrations, and relaxed with its cell in r²SCAN (our DFT code). The gap with vibrations is from one snapshot, so its difference from the gap at rest is noisy. A gap is at Γ. It passes over one filled level for every 20 anions, and up to as many empty ones that are spread over fewer than ten atoms. The optical permittivity is from r²SCAN in VASP.", "check_against_measurements": {"summary": "This method failed its check, against internal photoemission from one group on 12 channels and photoemission from seven groups on silicon. Between channels, a change in the insulator's conduction edge over the channel's valence edge was 0.68 eV off (root mean square), where 0.5 was allowed and predicting no change gives 0.70. A change of insulator was 0.69 eV off for electrons, against 0.64, and 0.87 for holes, against 0.92. Without silica, both were about twice as far off as predicting no change. Against internal photoemission, the conduction edges of insulators other than silica lay 0.5 eV too low on silicon, on average, and 0.5 eV too high on germanium. Barriers for holes were 0.7 eV too high on average, and Al₂O₃'s and HfO₂'s on silicon 0.9 to 2.3 eV too high. Nine of the alloy channels weren't compared, SiGe among them. The channel's gap, which the barrier for electrons subtracts, is unchecked, as are the density, the permittivity and the bonds.", "properties": {}}, "caveats": ["By our own rule, a cell is partly crystallised if its cations' strongest Bragg peak is over half a perfect crystal's. Glassy ones have 0.15 to 0.4 of it, and some lie between.", "The hybrid's gaps of these glasses can miss those of real films by about 2 eV either way. Silica's is 9.9 eV against a measured 8.9 (Afanas'ev and Stesmans, 2000)."], "quench_ps": 13.8, "partly_crystallised": false, "density_g_cm3": 4.851, "optical_permittivity_zz": 3.653, "gap_ev": {"r2scan": 3.909, "hse06": 4.908, "dielectric_dependent_pbe0": 5.854, "dielectric_dependent_pbe0_with_vibrations": 5.647}, "cations": {"Ge": {"anions_around": 4.25, "median_bond_angstrom": 1.776}, "Y": {"anions_around": 6.417, "median_bond_angstrom": 2.299}}, "largest_force_left_ev_angstrom": 0.041, "structure_from_learned_potential": {"lattice_angstrom": [[11.611, 0.0, 0.0], [0.0, 11.611, 0.0], [0.0, 0.0, 11.611]], "sites_fractional": [["O", 0.0841, 0.3183, 0.2803], ["Y", 0.5452, 0.1505, 0.9515], ["Y", 0.0341, 0.3808, 0.7391], ["O", 0.5822, 0.1821, 0.7685], ["Y", 0.7735, 0.9487, 0.0288], ["O", 0.3627, 0.0555, 0.7718], ["O", 0.8653, 0.9552, 0.6913], ["Y", 0.9925, 0.9451, 0.8336], ["O", 0.6122, 0.6767, 0.6258], ["O", 0.7124, 0.7347, 0.1708], ["Y", 0.8409, 0.6017, 0.3069], ["O", 0.4161, 0.547, 0.4025], ["O", 0.8436, 0.7014, 0.6695], ["O", 0.6508, 0.9879, 0.8833], ["Y", 0.0058, 0.211, 0.9517], ["Y", 0.3802, 0.9095, 0.1602], ["O", 0.1017, 0.0402, 0.9569], ["O", 0.2657, 0.5675, 0.0063], ["Y", 0.1686, 0.9741, 0.4442], ["O", 0.9195, 0.2597, 0.1162], ["O", 0.224, 0.8186, 0.0489], ["Y", 0.508, 0.6982, 0.4686], ["O", 0.3738, 0.6613, 0.5988], ["Y", 0.7365, 0.3442, 0.1123], ["O", 0.331, 0.7379, 0.8344], ["O", 0.0546, 0.789, 0.7507], ["O", 0.7479, 0.1395, 0.6059], ["O", 0.4717, 0.7858, 0.2918], ["O", 0.0412, 0.5559, 0.2787], ["O", 0.6611, 0.166, 0.0915], ["Y", 0.2001, 0.6856, 0.6728], ["Y", 0.4645, 0.8946, 0.8556], ["Y", 0.9391, 0.649, 0.8243], ["O", 0.6084, 0.943, 0.1744], ["O", 0.3273, 0.0752, 0.5016], ["O", 0.164, 0.5585, 0.4998], ["O", 0.3616, 0.4677, 0.7388], ["Y", 0.6079, 0.1186, 0.2636], ["O", 0.9402, 0.7516, 0.3885], ["Y", 0.0404, 0.4154, 0.435], ["Y", 0.1078, 0.9477, 0.1412], ["O", 0.346, 0.3167, 0.3735], ["O", 0.0929, 0.5577, 0.7558], ["O", 0.778, 0.0965, 0.3379], ["O", 0.4085, 0.2776, 0.9182], ["Y", 0.7234, 0.2665, 0.4744], ["Ge", 0.4072, 0.1889, 0.4309], ["O", 0.8503, 0.4688, 0.7378], ["Y", 0.2593, 0.4008, 0.9156], ["Y", 0.7108, 0.8268, 0.7409], ["Y", 0.5087, 0.3461, 0.7293], ["O", 0.8501, 0.4795, 0.1698], ["Y", 0.4795, 0.6287, 0.7498], ["Y", 0.9478, 0.1731, 0.2828], ["O", 0.7893, 0.569, 0.9401], ["Y", 0.5435, 0.464, 0.299], ["O", 0.4442, 0.751, 0.0441], ["O", 0.1746, 0.2511, 0.8218], ["Y", 0.7661, 0.1388, 0.7913], ["Y", 0.1309, 0.6933, 0.3661], ["O", 0.6546, 0.3106, 0.2926], ["O", 0.8726, 0.0689, 0.9331], ["O", 0.4325, 0.0103, 0.9993], ["O", 0.5459, 0.9028, 0.6801], ["Y", 0.2743, 0.1195, 0.9466], ["Y", 0.6273, 0.64, 0.024], ["O", 0.5922, 0.484, 0.118], ["O", 0.5552, 0.1552, 0.4579], ["Ge", 0.6154, 0.8157, 0.2582], ["O", 0.591, 0.7421, 0.8637], ["Y", 0.9385, 0.1158, 0.5846], ["Y", 0.2394, 0.2117, 0.2289], ["Y", 0.237, 0.1713, 0.6615], ["Ge", 0.7498, 0.4531, 0.8512], ["Y", 0.5107, 0.0729, 0.6327], ["Y", 0.7427, 0.5485, 0.5818], ["O", 0.9199, 0.2551, 0.4548], ["O", 0.6058, 0.4917, 0.817], ["O", 0.6787, 0.8377, 0.393], ["O", 0.9418, 0.2111, 0.7587], ["Y", 0.3167, 0.4544, 0.5336], ["O", 0.0347, 0.4056, 0.9354], ["O", 0.2594, 0.0523, 0.1256], ["Y", 0.8446, 0.916, 0.3359], ["O", 0.1441, 0.8004, 0.5259], ["O", 0.1422, 0.3302, 0.5837], ["O", 0.968, 0.9772, 0.4566], ["O", 0.7434, 0.3146, 0.911], ["Ge", 0.3069, 0.7086, 0.987], ["O", 0.6565, 0.5851, 0.3894], ["O", 0.8723, 0.4955, 0.4596], ["O", 0.2051, 0.8562, 0.288], ["O", 0.9158, 0.9591, 0.1685], ["Y", 0.9625, 0.8222, 0.5786], ["O", 0.4126, 0.1188, 0.2851], ["O", 0.197, 0.279, 0.0585], ["Y", 0.0263, 0.4281, 0.133], ["O", 0.1092, 0.0417, 0.6272], ["O", 0.4006, 0.2638, 0.5915], ["O", 0.111, 0.0821, 0.2939], ["O", 0.861, 0.8218, 0.9079], ["O", 0.6346, 0.3922, 0.5861]]}, "structure_after_r2scan": {"lattice_angstrom": [[11.468, -0.221, 0.301], [-0.221, 11.517, 0.031], [0.301, 0.031, 11.632]], "sites_fractional": [["O", 0.1023, 0.3364, 0.2642], ["Y", 0.566, 0.1597, 0.9472], ["Y", 0.0348, 0.3852, 0.7398], ["O", 0.588, 0.1671, 0.7514], ["Y", 0.7719, 0.954, 0.0351], ["O", 0.3542, 0.0484, 0.7778], ["O", 0.8509, 0.9481, 0.7038], ["Y", 0.0179, 0.9798, 0.8004], ["O", 0.6127, 0.6802, 0.633], ["O", 0.7278, 0.7538, 0.1853], ["Y", 0.8443, 0.5991, 0.3076], ["O", 0.4195, 0.5516, 0.4034], ["O", 0.8421, 0.6937, 0.6918], ["O", 0.6526, 0.9842, 0.8923], ["Y", 0.0166, 0.208, 0.955], ["Y", 0.3779, 0.9392, 0.1847], ["O", 0.1147, 0.0317, 0.9489], ["O", 0.2343, 0.5605, 0.0219], ["Y", 0.1742, 0.9756, 0.4428], ["O", 0.9289, 0.2706, 0.1142], ["O", 0.0844, 0.747, 0.9905], ["Y", 0.5171, 0.7, 0.4729], ["O", 0.3738, 0.6542, 0.6041], ["Y", 0.751, 0.3538, 0.1062], ["O", 0.3073, 0.7247, 0.8351], ["O", 0.0518, 0.8049, 0.7477], ["O", 0.7862, 0.1601, 0.5967], ["O", 0.4653, 0.7812, 0.2877], ["O", 0.043, 0.5612, 0.2821], ["O", 0.6734, 0.1677, 0.092], ["Y", 0.1962, 0.6934, 0.667], ["Y", 0.4468, 0.8891, 0.8837], ["Y", 0.9522, 0.67, 0.8522], ["O", 0.602, 0.9473, 0.1724], ["O", 0.3378, 0.0643, 0.5138], ["O", 0.1651, 0.5565, 0.5014], ["O", 0.3657, 0.4596, 0.7416], ["Y", 0.6199, 0.1224, 0.2662], ["O", 0.933, 0.7475, 0.3985], ["Y", 0.0423, 0.418, 0.4241], ["Y", 0.1097, 0.9148, 0.1057], ["O", 0.3769, 0.3155, 0.3667], ["O", 0.0875, 0.5671, 0.7589], ["O", 0.7887, 0.0924, 0.3252], ["O", 0.4247, 0.2803, 0.912], ["Y", 0.7368, 0.279, 0.4675], ["Ge", 0.4171, 0.1856, 0.4385], ["O", 0.8478, 0.4302, 0.7126], ["Y", 0.2686, 0.4004, 0.9134], ["Y", 0.7057, 0.8173, 0.7679], ["Y", 0.5122, 0.3356, 0.7197], ["O", 0.865, 0.5025, 0.1502], ["Y", 0.4737, 0.6271, 0.7584], ["Y", 0.965, 0.1681, 0.2673], ["O", 0.8042, 0.5394, 0.9273], ["Y", 0.5493, 0.462, 0.305], ["O", 0.3053, 0.8217, 0.0423], ["O", 0.1883, 0.2506, 0.8247], ["Y", 0.7776, 0.1209, 0.7757], ["Y", 0.1331, 0.6961, 0.3677], ["O", 0.669, 0.3152, 0.2877], ["O", 0.8836, 0.0613, 0.9282], ["O", 0.4367, 0.0284, 0.0125], ["O", 0.5318, 0.8846, 0.7089], ["Y", 0.2851, 0.1271, 0.9539], ["Y", 0.6807, 0.6465, 0.0264], ["O", 0.6102, 0.4953, 0.1258], ["O", 0.5641, 0.1523, 0.4638], ["Ge", 0.6113, 0.8234, 0.2609], ["O", 0.5625, 0.7284, 0.9024], ["Y", 0.9691, 0.1441, 0.5604], ["Y", 0.2515, 0.2233, 0.2351], ["Y", 0.2367, 0.1705, 0.6653], ["Ge", 0.7513, 0.435, 0.8334], ["Y", 0.4968, 0.0472, 0.6392], ["Y", 0.7413, 0.5486, 0.5888], ["O", 0.9267, 0.2611, 0.4237], ["O", 0.6178, 0.4877, 0.7907], ["O", 0.6612, 0.8555, 0.3978], ["O", 0.9662, 0.1925, 0.7582], ["Y", 0.3217, 0.4608, 0.5363], ["O", 0.0447, 0.3988, 0.9287], ["O", 0.2381, 0.0554, 0.1369], ["Y", 0.8478, 0.9127, 0.3389], ["O", 0.1395, 0.8004, 0.5233], ["O", 0.1247, 0.3117, 0.5788], ["O", 0.9665, 0.9769, 0.4606], ["O", 0.7318, 0.3007, 0.9045], ["Ge", 0.2313, 0.7041, 0.9736], ["O", 0.6604, 0.5929, 0.3933], ["O", 0.8616, 0.4804, 0.454], ["O", 0.1993, 0.8617, 0.2793], ["O", 0.9378, 0.9669, 0.1729], ["Y", 0.9525, 0.8224, 0.5849], ["O", 0.4151, 0.104, 0.2936], ["O", 0.2082, 0.2791, 0.0563], ["Y", 0.0465, 0.4453, 0.1224], ["O", 0.1099, 0.0325, 0.631], ["O", 0.3931, 0.2667, 0.5857], ["O", 0.1302, 0.1258, 0.3515], ["O", 0.8087, 0.7895, 0.9356], ["O", 0.6226, 0.3958, 0.5666]]}, "run_times": ["r²SCAN and HSE06 on the channel's crystal in our DFT code (8 atoms): 227 s on 16 vCPUs (AMD EPYC).", "melt, quench and vibrations of the glass with PET-MAD, 6 runs (102 atoms): 1,871 to 2,414 s each on 4 vCPUs (AMD EPYC).", "r²SCAN relaxation of the glass in our DFT code, 6 runs (102 atoms): 98 to 624 s each on 16 vCPUs (AMD EPYC, Intel Xeon).", "levels of the glass in our DFT code, once with HSE06 and twice with dielectric-dependent PBE0, 6 runs (102 atoms): 243 to 531 s each on 16 vCPUs (AMD EPYC, Intel Xeon).", "melt and quench of the insulator on the channel with PET-MAD, 10 runs (224 atoms): 868 to 2,345 s each on 16 vCPUs (AMD EPYC).", "r²SCAN relaxation of the stack in our DFT code, 10 runs (224 atoms): 247 to 515 s each on 16 vCPUs (AMD EPYC, Intel Xeon)."]}